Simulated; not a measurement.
{"material": "amorphous Ta₃₈Ga₃₇Ti₂₅ oxide", "family": "optical oxide films and glasses", "design": {"base": "Ti", "second": "Ta", "second_percent": 38, "third": "Ga", "third_percent": 37, "fourth": null, "fourth_percent": 0}, "nominal_atomic_percent": {"Ga": 12.31, "O": 66.72, "Ta": 12.65, "Ti": 8.32}, "method": "One cell of this glass, which learned potentials quenched from the melt and DFT then relaxed. One cell's values scatter about the glass's. Springs kept the hot anions from pairing. So fast a quench leaves more disorder than a real glass has, and the composition may really crystallise or unmix. VASP then calculated the cells in r²SCAN+rVV10 at one k-point, without spin. A learned potential proposes how the ions follow a strain or a field, and directions in which it slides are pinned. That can leave one cell's modulus a fifth too high. The moduli are Voigt's averages, an upper bound. Neighbours are counted within 1.32 times the cation's usual distance to its three nearest anions, and their means are over the cations. The mean bond length averages each kind of bond's median. The formation energy is from the elements' crystals and molecules, with no correction. The electrons' responses are plain r²SCAN's. The spectrum is of independent electrons on a finer mesh, with the empty bands raised by HSE06's shift. Tauc's line is fitted where α is 30,000 to 200,000 per cm, and no gap is given where it ends well below the cells' lowest transitions. The index is at 633 nm, from ε∞ in a finite field, with that spectrum's dispersion.", "check_against_measurements": {"summary": "Against measurements on dense films and bulk glasses of oxides and oxynitrides, this method's mean error, and its root-mean-square error in a change, were: density 1% low and 5% (45 cases); Young's modulus 18% low and 21% (29 cases); index 1% high and 3% (34 cases); dielectric constant κ 3% low and 37% (76 cases); Tauc gap 13% low and 23% (31 cases, and 1 with no value). Over amorphous materials of all sorts, they were 1% high and 2% for 50 bond lengths, and 1% high and 13% for 53 coordination numbers. No formation energy or thermal conductivity was compared.", "properties": {"density": {"bar": "met", "least_change_taken_as_resolved": "12%"}, "Young's modulus": {"bar": "missed, with an error in a change of 21% (23% among films), against a bar of 11% and 64% for predicting no change", "least_change_taken_as_resolved": "26%"}, "refractive index": {"bar": "missed, with an error in a change of 4.1% among films, against a bar of 3.5% and 19% for predicting no change", "least_change_taken_as_resolved": "7%"}, "dielectric constant κ": {"bar": "missed, with an error in a change of 37% (45% among films), against a bar of 15% and 90% for predicting no change", "least_change_taken_as_resolved": "57%"}, "Tauc gap": {"bar": "missed, with an error in a change of 23%, against a bar of 9% and 39% for predicting no change", "least_change_taken_as_resolved": "26%"}, "mean bond length": {"bar": "missed, with an error in a change of 2.7% among films, against a bar of 2% and 22% for predicting no change", "least_change_taken_as_resolved": "4%"}, "mean coordination number": {"bar": "missed, with an error in a change of 13% (15% among films), against a bar of 10% and 69% for predicting no change", "least_change_taken_as_resolved": "17%"}}}, "atoms_in_the_cell": {"Ga": 12, "O": 64, "Ta": 12, "Ti": 8}, "density_g_per_cm3": 5.987, "youngs_modulus_gpa": 96.469, "mean_coordination": 5.156, "mean_bond_length_angstrom": 1.936, "formation_energy_ev_per_atom": -2.761, "static_dielectric_constant": 19.109, "refractive_index": 2.091, "tauc_gap_ev": 4.356, "bulk_modulus_gpa": 72.68, "shear_modulus_gpa": 37.719, "electronic_dielectric_constant": 4.195, "hse06_gap_between_levels_at_gamma_ev": 4.161, "failures": [], "structure_from_the_learned_potential": {"cubic_cell_side_angstrom": 10.749, "positions_angstrom": {"Ga": [[6.119, 10.255, 9.27], [5.604, 1.434, 3.584], [1.194, 2.073, 5.753], [7.643, 4.527, 9.786], [7.805, 8.993, 6.576], [7.383, 4.691, 6.972], [2.607, 6.749, 2.721], [1.412, 0.558, 9.74], [10.549, 4.291, 7.852], [0.954, 7.117, 8.53], [7.176, 2.071, 0.703], [9.129, 1.246, 9.48]], "O": [[3.875, 4.114, 9.24], [3.833, 2.716, 1.0], [0.078, 1.772, 9.983], [8.728, 4.519, 8.185], [6.697, 6.433, 3.381], [5.62, 1.146, 5.411], [9.762, 0.081, 8.209], [1.702, 10.515, 8.06], [0.271, 5.935, 7.136], [0.988, 2.908, 1.658], [3.951, 7.278, 1.412], [2.178, 6.621, 4.613], [9.053, 6.934, 2.343], [1.456, 3.061, 4.17], [4.475, 7.696, 4.204], [4.644, 6.874, 9.536], [9.361, 9.598, 5.813], [8.626, 4.173, 3.227], [1.101, 7.276, 1.788], [6.214, 5.158, 8.305], [8.825, 3.261, 10.715], [7.892, 6.284, 10.273], [9.54, 7.263, 4.932], [4.953, 10.514, 3.31], [6.489, 3.244, 6.308], [9.421, 8.578, 0.5], [8.338, 1.124, 5.517], [0.701, 4.312, 9.476], [6.806, 10.32, 7.503], [8.429, 10.205, 2.947], [10.369, 8.413, 8.259], [2.544, 1.032, 2.706], [4.376, 9.625, 9.087], [2.709, 8.816, 3.171], [2.907, 1.63, 6.374], [4.957, 1.63, 7.813], [4.857, 6.828, 6.511], [1.247, 8.311, 6.168], [0.052, 2.908, 6.812], [10.405, 6.633, 9.908], [10.637, 5.162, 4.315], [8.36, 0.618, 0.349], [10.439, 4.889, 1.453], [6.799, 8.619, 5.132], [3.639, 9.569, 6.411], [6.762, 2.057, 2.427], [5.795, 0.984, 10.358], [3.766, 9.721, 1.042], [7.494, 5.824, 5.612], [6.271, 3.453, 10.474], [0.444, 0.412, 5.57], [2.718, 6.756, 7.586], [6.442, 8.881, 1.664], [2.797, 4.888, 2.547], [4.231, 2.777, 4.024], [7.81, 1.955, 8.426], [1.217, 10.26, 0.422], [3.997, 4.295, 6.613], [2.046, 7.938, 9.84], [9.905, 1.918, 3.547], [7.407, 9.173, 9.993], [3.068, 1.326, 9.464], [7.87, 7.659, 7.789], [0.242, 10.097, 3.147]], "Ta": [[3.709, 8.255, 10.413], [1.832, 10.187, 2.186], [8.493, 5.967, 3.809], [7.049, 1.411, 6.771], [10.516, 3.672, 3.128], [8.709, 7.748, 9.46], [4.381, 5.585, 8.125], [4.771, 8.888, 2.56], [2.837, 3.048, 2.668], [3.151, 7.791, 5.904], [4.502, 2.479, 10.024], [9.621, 0.162, 4.26]], "Ti": [[0.374, 6.69, 5.437], [8.086, 9.641, 1.201], [0.019, 9.912, 7.118], [4.478, 2.685, 6.059], [3.474, 0.224, 7.609], [10.356, 6.799, 1.063], [10.723, 3.504, 0.095], [6.076, 7.046, 5.01]]}}, "structure_relaxed_by_dft": {"cubic_cell_side_angstrom": 10.698, "positions_angstrom": {"Ga": [[6.093, 10.205, 9.248], [5.579, 1.394, 3.597], [1.175, 2.069, 5.71], [7.587, 4.537, 9.761], [7.736, 8.955, 6.551], [7.372, 4.667, 6.947], [2.6, 6.691, 2.733], [1.385, 0.54, 9.718], [10.516, 4.266, 7.806], [0.969, 7.068, 8.483], [7.162, 2.091, 0.743], [9.079, 1.251, 9.431]], "O": [[3.841, 4.086, 9.177], [3.796, 2.645, 0.983], [0.081, 1.803, 9.912], [8.708, 4.531, 8.172], [6.665, 6.434, 3.342], [5.528, 1.118, 5.438], [9.693, 0.074, 8.162], [1.687, 10.452, 8.022], [0.251, 5.916, 7.082], [0.977, 2.857, 1.63], [3.956, 7.211, 1.45], [2.134, 6.538, 4.599], [9.007, 6.937, 2.26], [1.43, 3.069, 4.147], [4.471, 7.533, 4.195], [4.597, 6.803, 9.55], [9.297, 9.542, 5.788], [8.583, 4.161, 3.058], [1.138, 7.406, 1.829], [6.184, 5.14, 8.262], [8.799, 3.299, 0.004], [7.844, 6.292, 10.239], [9.492, 7.274, 4.824], [5.013, 10.399, 3.324], [6.418, 3.25, 6.256], [9.436, 8.569, 0.448], [8.262, 1.112, 5.472], [0.778, 4.307, 9.394], [6.739, 10.277, 7.467], [8.358, 10.139, 2.919], [10.319, 8.356, 8.205], [2.494, 0.989, 2.782], [4.359, 9.554, 9.087], [2.761, 8.776, 3.332], [2.885, 1.648, 6.36], [4.933, 1.654, 7.833], [4.847, 6.824, 6.507], [1.224, 8.293, 6.097], [10.676, 2.879, 6.741], [10.376, 6.575, 9.865], [10.5, 5.116, 4.312], [8.348, 0.636, 0.375], [10.518, 4.929, 1.436], [6.738, 8.581, 5.091], [3.634, 9.534, 6.39], [6.729, 2.086, 2.467], [5.79, 0.975, 10.34], [3.709, 9.63, 1.131], [7.507, 5.745, 5.536], [6.224, 3.445, 10.443], [0.443, 0.398, 5.543], [2.698, 6.755, 7.534], [6.412, 8.816, 1.565], [2.75, 4.843, 2.498], [4.214, 2.775, 3.998], [7.755, 1.996, 8.393], [1.195, 10.231, 0.481], [3.931, 4.314, 6.564], [2.019, 7.927, 9.813], [9.854, 1.879, 3.511], [7.44, 9.162, 9.902], [3.051, 1.285, 9.403], [7.815, 7.583, 7.721], [0.23, 9.945, 3.189]], "Ta": [[3.685, 8.219, 10.395], [1.838, 10.068, 2.241], [8.475, 5.94, 3.724], [6.993, 1.417, 6.747], [10.46, 3.636, 3.087], [8.694, 7.711, 9.381], [4.347, 5.584, 8.09], [4.808, 8.761, 2.591], [2.817, 2.998, 2.617], [3.138, 7.783, 5.83], [4.502, 2.456, 9.935], [9.557, 0.126, 4.233]], "Ti": [[0.35, 6.679, 5.388], [8.072, 9.59, 1.168], [0.026, 9.866, 7.067], [4.442, 2.729, 5.988], [3.452, 0.267, 7.571], [10.371, 6.838, 1.05], [10.693, 3.548, 0.074], [6.082, 6.971, 5.018]]}}, "run_times": ["melt and quench on the learned potential PET-MAD-S 1.6, 6 runs (96 to 97 atoms): 5,336 to 5,586 s each on 4 vCPUs (AMD EPYC).", "r²SCAN+rVV10 relaxation in VASP, 6 runs (96 to 97 atoms): 1,462 to 2,966 s each on 16 vCPUs (AMD EPYC, Intel Xeon).", "r²SCAN response to a field in VASP, 4 runs (96 to 97 atoms): 1,477 to 2,589 s each on 16 vCPUs (AMD EPYC, Intel Xeon).", "r²SCAN+rVV10 force constants in VASP, 4 runs (96 to 97 atoms): 1,020 to 2,153 s each on 16 vCPUs (AMD EPYC, Intel Xeon).", "r²SCAN+rVV10 elastic constants in VASP, 6 runs (96 to 97 atoms): 1,812 to 2,515 s each on 16 vCPUs (AMD EPYC, Intel Xeon).", "HSE06 levels in VASP, 4 runs (96 to 97 atoms): 228 to 449 s each on 16 vCPUs (AMD EPYC, Intel Xeon).", "r²SCAN optical spectrum in VASP, 4 runs (96 to 97 atoms): 672 to 1,589 s each on 16 vCPUs (AMD EPYC).", "r²SCAN response to a field in VASP (again, by damped steps, as the Born charges had missed their sum rule) (97 atoms): 1,890 s on 16 vCPUs (Intel Xeon)."]}